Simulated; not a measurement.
{"film": "amorphous InGaZnO₄ of low density (5.53 g/cm³)", "defect": "an oxygen vacancy", "method": "Plane-wave PAW DFT in VASP 6.6.1, with the potentials In_d, Ga_d_GW, Zn, O and H, at 450 eV, in a periodic amorphous cell of about 72 metal atoms, made self-consistent at the one k-point (¼, ¼, ¼). Each run begins with a rough one in PBEsol, which in a charged cell gives a BRMIX warning, as it starts from neutral atoms. Every run is a single point at a structure that r²SCAN relaxed in our DFT code, in a cell that a learned potential had quenched. A defect's structure is a minimum from a search about one site. It needn't be the lowest there, nor its charge the stable one. The cell has one defect for about 100 O, and a uniform background cancels any charge. Its O are matched to the perfect film's by the least movement, which also names any vacant site, and a distance from the defect is from the nearest of that site and its H. The O K edge is the absorption of X-rays by one O's 1s electron, in the dipole approximation, as the mean of three polarisations. The cell is made self-consistent, without spin, with a whole 1s electron or half of one taken from that O and from the cell, in the meta-GGA r²SCAN or LAK. With that density held, the empty levels are found at four special k-points. A line's energy is its level, plus the cost in total energy of the whole hole in the same functional, plus one constant for each method, which puts crystalline ZnO's highest peak at 537.6 eV, the median of seven published spectra, which span 1.1 eV. Lines are Gaussians, 1 eV wide at half height, and there are no vibrations or excitations of a second electron. Everything is for 528 to 548 eV. The edge is where the cross-section first reaches 0.25 Mb, the mean energy is weighted by it, and a peak is a maximum that stands out by 3% of the highest. An initial-state shift is the depth of r²SCAN's 1s level with no hole, less the mean in the perfect cell. For that, the levels of the half of the atoms that lie furthest from the defect are aligned with the perfect cell's. The O is the hydroxyl's, or at a vacancy the one within 4 Å whose level the vacancy changes most, up or down. It's compared with the O at the same site of the perfect film. A film's spectrum would be the mean over all its O. In, Ga and Zn count as bonded to O within 2.65, 2.35 and 2.5 Å, and to H within 2.45, 2.2 and 2.25, and H to O within 1.3.", "film's_making": "The film is modelled by 8 cubic, periodic and stoichiometric cells of 168 atoms, with no surface and no hydrogen of their own. A learned potential cooled each from a melt, at 10 K/ps from 1,900 to 700 K, in a swollen box that it then released, which left it less dense, with wider voids. r²SCAN relaxed the cells to zero pressure, though a cube keeps a shear stress of about 1 GPa, and aged them: it put a vacancy (neutral, and +2) or a proton at each O, or a hydride beside each metal atom, relaxed, undid that and relaxed again, and kept any form that was over 0.04 eV lower with no O–O or metal–metal bond. A wider search can still find lower ones. A sputtered or ALD film isn't made so, and its structure may differ.", "known_errors": "At three sites in r²SCAN with a whole hole, a 3×3×3 mesh in place of the four k-points changed the cross-section by 1% on average, and moved the edge and peaks by at most 0.1 eV, though a faint peak can come or go. No larger cell was tried, and no second code has repeated a spectrum.", "lab_check": "Six measured peaks of crystalline β-Ga₂O₃, In₂O₃ and Mg(OH)₂ were compared with our nearest ones. On the scale that we had fixed beforehand, from the highest peaks of ZnO and MgO, r²SCAN's with a whole hole were 1.0 eV off on average, or 30% of the peaks' spacing, which misses our bar of 15%. That matched different peaks of MgO, so after seeing the spectra we set the scale here on ZnO alone. On it the miss is 0.5 eV (15%) with a whole hole in either functional, which is no fresh test. Half a hole does as well on the oxides, but gives no separate first peak in the hydroxide. The heights weren't checked, and we found no measured spectrum of a film like these or of a defect.", "series": "O K edges: oxygen vacancies in amorphous InGaZnO₄ of low density (5.53 g/cm³)", "cell": {"name": "cell 3, site 116", "atoms_with_no_defect": "In24 Ga24 Zn24 O96", "side_Å": 13.13, "film's_density_g/cm³": 5.53}, "charge": "0", "metals_about_the_vacant_site_in_the_perfect_film": "GaZn2", "atoms_within_4_Å_of_the_defect_or_described_below,_by_their_numbers_in_this_cell,_xyz_in_Å": "the vacant site: 0.00 0.00 0.00; Zn 60: 1.08 1.16 -0.56; Ga 45: 0.48 0.44 1.75; Zn 54: 0.66 -2.26 -0.86; O 104: 2.09 -0.99 -1.05; O 158: -1.32 0.84 2.23; O 163: 0.75 -1.25 2.49; O 134: 0.99 3.08 -0.31; O 100: -0.37 -3.24 0.32; Zn 53: -0.56 -2.51 2.04; O 78: 1.67 1.44 -2.49; O 80: 1.77 1.34 2.83; O 114: -0.26 -2.32 -2.79; Ga 47: 3.61 -1.28 -0.02; In 9: 2.30 -0.45 -3.10; O 136: -2.56 -2.17 2.10; O 119: 3.60 -0.46 1.60; Zn 66: -2.56 -0.37 3.01", "about_this_form": ["In r²SCAN this form's highest filled level lies over the conduction edge or within 0.3 eV of it, so in a larger cell the band may take its electrons."], "O": "atom 104", "is": "the most changed O within 4 Å", "neighbours_(and_how_many_O_each_metal_has)": "Ga at 1.85 Å (4 O), Zn at 1.92 Å (4 O), In at 2.14 Å (5 O), Zn at 2.42 Å (3 O)", "from_the_defect_Å": 2.54, "in_the_perfect_film": "Ga at 1.82 Å (4 O), Zn at 1.99 Å (4 O), In at 2.09 Å (5 O)", "moved_from_there_Å": 0.22, "initial-state_shift_in_r²SCAN_eV": 0.41, "of_which_the_change_from_the_perfect_film_eV": 0.53, "absorption_in_the_perfect_film": {"cross-section_in_Mb_at_every_0.5_eV_from_528_eV": {"r²SCAN, whole hole": "0.00 0.00 0.00 0.00 0.00 0.01 0.03 0.08 0.17 0.32 0.54 0.83 1.00 1.08 1.12 1.05 0.97 0.90 0.77 0.65 0.62 0.61 0.63 0.60 0.53 0.46 0.40 0.37 0.37 0.39 0.41 0.42 0.43 0.43 0.40 0.36 0.33 0.31 0.29 0.28 0.29", "r²SCAN, half a hole": "0.00 0.00 0.00 0.00 0.01 0.02 0.06 0.11 0.19 0.29 0.44 0.64 0.83 0.99 1.06 1.10 1.16 1.14 0.99 0.90 0.84 0.85 0.88 0.82 0.69 0.58 0.51 0.46 0.45 0.46 0.48 0.51 0.55 0.53 0.47 0.43 0.40 0.36 0.34 0.34 0.33", "LAK, whole hole": "0.00 0.00 0.00 0.00 0.00 0.01 0.03 0.09 0.18 0.34 0.58 0.85 1.00 1.09 1.11 1.01 0.92 0.85 0.71 0.61 0.59 0.59 0.59 0.55 0.51 0.45 0.39 0.36 0.36 0.38 0.40 0.40 0.42 0.42 0.39 0.35 0.33 0.30 0.28 0.28 0.29"}, "peaks_in_eV_(and_Mb)": {"r²SCAN, whole hole": "534.9 (1.12), 544.3 (0.43)", "r²SCAN, half a hole": "536.2 (1.17), 538.9 (0.88), 544.1 (0.55)", "LAK, whole hole": "534.8 (1.12), 544.3 (0.42)"}, "edge_eV": {"r²SCAN, whole hole": 532.29, "r²SCAN, half a hole": 532.34, "LAK, whole hole": 532.24}, "mean_energy_eV": {"r²SCAN, whole hole": 538.49, "r²SCAN, half a hole": 538.85, "LAK, whole hole": 538.44}}, "absorption_with_the_defect": {"cross-section_in_Mb_at_every_0.5_eV_from_528_eV": {"r²SCAN, whole hole": "0.00 0.00 0.00 0.00 0.00 0.00 0.03 0.09 0.19 0.33 0.55 0.87 1.09 1.07 1.07 1.10 1.01 0.97 0.86 0.69 0.59 0.60 0.64 0.62 0.52 0.40 0.31 0.29 0.32 0.36 0.39 0.43 0.42 0.41 0.39 0.37 0.36 0.34 0.33 0.32 0.30", "r²SCAN, half a hole": "0.00 0.00 0.00 0.00 0.01 0.03 0.07 0.13 0.22 0.32 0.47 0.72 0.90 1.00 1.14 1.17 1.19 1.20 1.09 0.91 0.81 0.84 0.90 0.85 0.68 0.49 0.40 0.39 0.41 0.43 0.49 0.51 0.52 0.49 0.46 0.43 0.42 0.40 0.38 0.35 0.34", "LAK, whole hole": "0.00 0.00 0.00 0.00 0.00 0.01 0.04 0.11 0.22 0.37 0.60 0.88 1.02 1.02 1.09 1.07 0.97 0.92 0.78 0.62 0.55 0.59 0.62 0.59 0.49 0.37 0.29 0.28 0.31 0.34 0.37 0.41 0.41 0.40 0.39 0.37 0.36 0.34 0.33 0.31 0.30"}, "peaks_in_eV_(and_Mb)": {"r²SCAN, whole hole": "534.1 (1.10), 535.3 (1.11), 539.1 (0.65), 543.6 (0.43)", "r²SCAN, half a hole": "536.3 (1.21), 539.0 (0.90), 544.0 (0.52)", "LAK, whole hole": "535.2 (1.11), 539.0 (0.62), 543.7 (0.42)"}, "edge_eV": {"r²SCAN, whole hole": 532.24, "r²SCAN, half a hole": 532.15, "LAK, whole hole": 532.12}, "mean_energy_eV": {"r²SCAN, whole hole": 538.43, "r²SCAN, half a hole": 538.7, "LAK, whole hole": 538.39}}, "change_from_the_perfect_film_eV": {"edge": {"r²SCAN, whole hole": -0.05, "r²SCAN, half a hole": -0.19, "LAK, whole hole": -0.12}, "mean energy": {"r²SCAN, whole hole": -0.06, "r²SCAN, half a hole": -0.14, "LAK, whole hole": -0.05}}, "run_times": ["r²SCAN ground state, with core levels and field gradients, in VASP, 2 runs (167 to 168 atoms): 698 to 896 s each on 16 vCPUs (AMD EPYC, Intel Xeon).", "r²SCAN single point with a core hole, and its absorption at that density, in VASP, 2 runs (167 to 168 atoms): 1,881 to 2,538 s each on 16 vCPUs (AMD EPYC, Intel Xeon).", "r²SCAN single point with half a core hole, and its absorption at that density, in VASP, 2 runs (167 to 168 atoms): 1,838 to 2,260 s each on 16 vCPUs (AMD EPYC, Intel Xeon).", "LAK single point with a core hole, and its absorption at that density, in VASP, 2 runs (167 to 168 atoms): 2,604 to 4,975 s each on 16 vCPUs (AMD EPYC).", "LAK ground state, with core levels and field gradients, in VASP, 2 runs (167 to 168 atoms): 662 to 982 s each on 16 vCPUs (AMD EPYC)."]}